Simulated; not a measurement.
{"formula": "CdCr2O4", "space_group": "Fd-3m", "property": "relaxed structure and ground state", "method": {"name": "vdW-DF2", "program": "VASP 6.6.1", "in_general": "The crystal is relaxed with density functional theory in VASP, a plane-wave PAW code, using vdW-DF2, a nonlocal van der Waals functional, with spin. DFT starts from a learned potential's guess (PET-MAD or PET-OMat) where that lies near the starting structure, and from the starting structure too where the guess goes far. A few collinear magnetic orders are tried wherever a moment survives, and the relaxation keeps the starting symmetry unless such an order lowers it. All this is at 0 K, for perfectly ordered crystals, without zero-point energy, spin–orbit coupling or a Hubbard U. VASP gives the energies, forces and stresses, and our own optimiser moves the atoms and the cell, with the stress corrected for the finite cutoff.", "caveats": ["This functional's exchange is a GGA's, which makes a magnetic insulator's gap far too narrow, or closes it. In our test rev-vdW-DF2 gave NiCl₂ 1.0 eV, where HSE06 gave 4.2."]}, "notes": ["This functional's exchange is a GGA's, which makes a magnetic insulator's gap far too narrow, or closes it. In our test rev-vdW-DF2 gave NiCl₂ 1.0 eV, where HSE06 gave 4.2."], "structure": {"origin_choice": 2, "cell": {"a": 8.829}, "sites": [["Cd", "8a", 0.125, 0.125, 0.125], ["Cr", "16d", 0.5, 0.5, 0.5], ["O", "32e", 0.2689, 0.2689, 0.2689]], "relaxed_in": "vdW-DF2", "starting_structure": "a measured one from the Crystallography Open Database", "before_relaxation": {"space_group": "Fd-3m", "origin_choice": 2, "cell": {"a": 8.596}, "sites": [["Cd", "8a", 0.125, 0.125, 0.125], ["Cr", "16d", 0.5, 0.5, 0.5], ["O", "32e", 0.2646, 0.2646, 0.2646]]}}, "values": {"volume_Å3_per_atom": 12.29, "density_g_per_cm3": 5.41, "formation_energy_eV_per_atom": -2.047, "band_gap_eV": 1.35, "least_direct_gap_eV": 1.49, "magnetic_order": "antiferromagnetic", "net_spin_moment_μB_per_formula_unit": 0.0, "largest_atomic_spin_moment_μB": 2.42}, "measured": ["Measured at an unlisted temperature: a = 8.596 Å (Raccah et al., Journal of Applied Physics, 1966; COD 9012052). The relaxed volume is 8.3% larger. In the measured cell, the relaxed fractional coordinates put every atom within 0.07 Å of its measured place. One Cd atom's 4 nearest O in the measured crystal lie at a mean of 2.08 Å, and in the relaxed one the same atoms lie at a mean of 2.20 Å. Either the calculation or the measurement may be at fault, since published coordinates are often much less sure than the cell."], "notes_on_the_results": {"notes": ["Relaxed CdCr₂O₄: space group Fd-3m, 14 atoms in the primitive cell, 12.29 Å³ per atom, 5.41 g/cm³", "Neighbours: Cd has 4 O at 2.20 Å [CdO₄ tetrahedron]. Cr has 6 O at 2.05 Å [CrO₆ octahedron, angles 80 to 100°]. O has 3 Cr at 2.05 Å and 1 Cd at 2.20 Å. The shortest Cr–Cr distance is 3.12 Å, Cd–Cr 3.66 Å and Cd–Cd 3.82 Å.", "Formation energy: −2.047 eV per atom, from hcp Cd (space group P6_3/mmc), antiferromagnetic bcc Cr (space group Im-3m) and O₂ molecules.", "Magnetism: antiferromagnetic, with no net moment. Spins are opposed in 2/3 of the Cr–Cr pairs at 3.12 Å. The spins form (210) layers 1.0 Å apart, two up and two down. The moments within atomic spheres, whose radii are about 0.4 of each atom's shortest bond and so grow with it, are Cr ±2.42 μB.", "This is the lowest state found from six collinear starts. On the structure relaxed from parallel spins, rougher runs with fewer k-points give the states these energies in meV per Cr, by the share of Cr–Cr pairs that are opposed: this order (2/3 at 3.13 Å and 1/3 at 5.41 Å), −14.0; 2/3 at 3.13 Å and 2/3 at 5.41 Å, −10.5; 1/3 at 3.13 Å and 2/3 at 5.41 Å, −8.3; half at 3.13 Å and half at 5.41 Å, −8.1; parallel, 0. With each relaxed and with the full k-points, this state lies 15.6 meV per Cr below parallel spins. The list leaves out the state without moments, which lies at +1539.", "This order strains the crystal by up to 0.3%, which is averaged out in the structure above.", "Band gap (vdW-DF2): 1.35 eV, indirect. The least direct gap is 1.49 eV. That is in the zone of the magnetic cell, which is twice as large as the crystal's primitive cell and folds its bands."]}, "run_times": {"this_calculation": ["VASP, vdW-DF2 single point, 8 runs (14 atoms): from 29 s (3×3×3 k-mesh, light settings) to 2.0 min (128 k-points, spin-polarised) on 16 vCPUs, summing to 8.8 min.", "VASP, vdW-DF2 single point, 3 runs (28 atoms, spin-polarised): from 2.4 min (16 k-points, light settings) to 4.3 min (64 k-points) on 32 vCPUs (Intel Xeon), summing to 9.2 min.", "The learned potential PET-OMat, finite-difference Hessian to precondition DFT's relaxation, 2 runs: 9 s (14 atoms) and 9 s (28 atoms) on 4 vCPUs (Intel Xeon).", "VASP, vdW-DF2 relaxation (14 atoms, 3×3×3 k-mesh, spin-polarised, 4 steps): 3.5 min on 16 vCPUs (AMD EPYC).", "VASP, vdW-DF2 relaxation (28 atoms, 18 k-points, spin-polarised, 3 steps): 5.9 min on 32 vCPUs (Intel Xeon).", "VASP, vdW-DF2 single point with band energies (28 atoms, 64 k-points, bands at 54 k-points, spin-polarised): 18 min on 32 vCPUs (Intel Xeon).", "Together these used 21 vCPU-hours."]}}